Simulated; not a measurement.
{"formula": "BaMg(CO3)2", "space_group": "R-3c", "property": "point defect", "of": {"defect": "V on Mg's site"}, "method": {"name": "HSE06 supercell at one k-point, with the atoms held where r²SCAN left them after a search in PBEsol, and corrected for its size", "program": "VASP 6.6.1, with our DFT code for the band gap and the permittivities, and pydefect 0.10.1 for the correction", "known_error": "Twelve levels of V to Ni in five semiconductors, none an oxide or halide, lay 0.2 eV too near the valence band on average and up to 0.75."}, "notes": ["Charges from +3 to −3 were calculated, in a supercell of 80 atoms whose images lie 10.0 Å apart. There, at one mean-value k-point, away from Γ, VASP relaxed 38 defect structures with PBEsol, and then, with r²SCAN, the best at each charge that the defect held. A relaxation stops, often at its first step in the second functional, once it is predicted to gain under 4 meV more in the first or 8 meV in the second, and that gain is counted. One that runs out of steps may have up to 50 meV left. The size correction (after Kumagai and Oba) uses a static permittivity of 8.6 to 13.8 by axis.", "Only the nearest neighbours are listed, so longer bonds may be left out.", "The remaining notes are on the crystal's structure and ground state.", "The gap in r²SCAN is typically 20 to 30% too narrow, by our tests."], "caution": "Some of these results are doubtful; see the notes after them.", "structure": {"cell": {"a": 5.025, "c": 33.491}, "sites": [["Ba", "6a", 0, 0, 0.25], ["Mg", "6b", 0, 0, 0], ["C", "12c", 0, 0, 0.1306], ["O", "36f", 0.0418, 0.482, 0.2962]], "relaxed_in": "r²SCAN", "starting_structure": "a calculated one from the Materials Project"}, "values": {"host_band_gap_eV": 6.28, "stable_charges": [2, 1, 0, -1, -3], "transition_levels": [{"charges": "+2/+1", "above_valence_band_eV": 0.88, "below_conduction_band_eV": 5.4}, {"charges": "+1/0", "above_valence_band_eV": 3.18, "below_conduction_band_eV": 3.1}, {"charges": "0/-1", "above_valence_band_eV": 5.68, "below_conduction_band_eV": 0.6}, {"charges": "-1/-3", "above_valence_band_eV": 6.24, "below_conduction_band_eV": 0.03}]}, "ground_state": {"method": "r²SCAN", "program": "our DFT code", "energy_above_hull_meV_per_atom": 1, "magnetic_order": "none"}, "notes_on_the_results": {"notes": ["VASP then ran HSE06 on seven of the defect's structures and on the perfect cell, with the atoms held. Those are the states that were stable in r²SCAN or might become so, with any other spin that lay lowest in PBEsol but that neither of the two could hold, and the hybrid hasn't tested any other charge. The valence-band top is the perfect cell's highest level, moved by r²SCAN's step from its k-point to the true top, and the gap of 6.3 eV is HSE06's by our DFT code.", "As the Fermi level rises through the gap, the defect's charge goes from +2 to +1, then 0, then −1, then −3. (+2/+1) lies 0.88 eV above the valence-band top and 5.40 eV below the conduction-band bottom. (+1/0) lies 3.18 eV above the valence-band top and 3.10 eV below the conduction-band bottom. (0/−1) lies 5.68 eV above the valence-band top and 0.60 eV below the conduction-band bottom. (−1/−3) lies 6.24 eV above the valence-band top and 0.03 eV below the conduction-band bottom. It takes more than one electron at once (negative U), and there the charge −2 lies 0.10 eV higher.", "Counting from the valence-band top, the study from r²SCAN's energies, in the same gap, has (+3/+2) at 0.17 eV; (+2/+1) at 1.45 eV; (+1/0) at 3.32 eV; (0/−1) at 5.50 eV; (−1/−2) at 5.80 eV.", "At a charge of +2, with one unpaired electron and 93% of the atoms' spin on one V, it has 6 O at 1.94 Å, where Mg had 6 O at 2.06 Å. At a charge of +1, with two unpaired electrons and 97% of the atoms' spin on one V, it has 6 O at 2.00 to 2.04 Å, where Mg had 6 O at 2.06 Å. At a charge of 0, with three unpaired electrons and 99% of the atoms' spin on one V, it has 6 O at 2.11 Å, where Mg had 6 O at 2.06 Å. At a charge of −1, with four unpaired electrons and 81% of the atoms' spin on one V, it has 6 O at 2.06 to 2.15 Å, where Mg had 6 O at 2.06 Å. At a charge of −3, with four unpaired electrons and 80% of the atoms' spin on one V, it has 4 O at 2.04 to 2.35 Å and 2 C at 2.09 to 2.38 Å, where Mg had 6 O at 2.06 Å (of which 2 O are now 3.17 Å away), and lies 1.1 Å off the site.", "Where V has a partly filled d or f shell, its levels are less sure, since its structures and spins come from semilocal functionals, and a hybrid too can misplace such a shell. That near the conduction-band bottom, and at so high a charge, (−1/−3) may not lie in the gap at all, given the error of the correction for the cell's size.", "In r²SCAN another spin lay about as low at a charge of −2. The hybrid may not have been run with that spin, so such a charge may be more stable than it seems here.", "In the study in r²SCAN, the last electron at a charge of −1 and −3 is bound hardly more deeply, if at all, than one that traps itself in the perfect crystal, which gains 1.67 eV with its self-interaction avoided. So it may belong or pass to the host, and those charges may not be stable. HSE06 often makes so wide a gap too narrow, by a few tenths of an eV or, in the widest, by over 2 eV, so levels may lie further from one edge or both than is given, and one just inside the true gap may be missed."]}, "run_times": {"this_property": ["Our DFT code, r²SCAN single point (20 atoms, 49 k-points): 8 s on 4 vCPUs (AMD EPYC).", "Our DFT code, HSE06 single point (20 atoms, 25 k-points): 23 s on 16 vCPUs (AMD EPYC).", "Our DFT code, r²SCAN single point with band energies (20 atoms, 100 k-points, bands at 4 k-points): 11 s on 4 vCPUs (AMD EPYC).", "Our DFT code, r²SCAN DFPT Γ-point phonons, permittivity and Born charges with their ground state (20 atoms, 49 k-points, further k-points of its own for the field's response): 29 s on 16 vCPUs (AMD EPYC).", "pydefect, finite-size charge corrections, 47 runs: 2 to 4 s each on 4 vCPUs, summing to 1.9 min.", "Its runs, timed or not, include those on the perfect crystal, and the semilocal search for the defect's structures."]}}